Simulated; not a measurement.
{"formula": "ZnN4H8Cl2", "space_group": "C2/m", "property": "band gap", "method": {"name": "HSE06, without phonons or spin–orbit coupling, but for the values that name the coupling", "program": "dft"}, "notes": ["HSE06's band edges were sought on its k-mesh, at points where the ground state's bands lie at or near their edges, and where its own levels pointed to a narrower gap. So a place that symmetry doesn't fix is usually taken from those bands, and is only rough.", "Coordinates of k are in the reciprocal axes of the conventional cell."], "structure": {"cell": {"a": 8.854, "b": 7.881, "c": 4.111, "beta": 106.53}, "sites": [["Zn", "2a", 0, 0, 0], ["N", "8j", 0.0509, 0.1901, 0.3911], ["H", "8j", 0.0525, 0.3086, 0.2909], ["H", "8j", 0.161, 0.1644, 0.5457], ["Cl", "4i", 0.2913, 0, 0.0316]], "relaxed_in": "r²SCAN+rVV10", "starting_structure": "a measured one from the Crystallography Open Database"}, "values": {"band_gap_eV": 6.38, "gap_type": "indirect", "valence_top_at": "zone-boundary point k = (0, 0, 0.5)", "conduction_bottom_at": "near k = (0.29, 0, −0.13)", "least_direct_gap_eV": 6.56, "least_direct_gap_at": "near k = (0.31, 0, −0.12)", "band_gap_with_spin_orbit_eV": 6.38}, "ground_state": {"method": "r²SCAN+rVV10", "program": "dft", "energy_above_hull_meV_per_atom": 150, "band_gap_eV": 5.18, "magnetic_order": "none"}, "notes_on_the_results": {"notes": ["Spin–orbit coupling doesn't change the gap in r²SCAN on this structure, and so is taken not to change HSE06's."], "on_the_method": {"known_error": "In our tests on 19 halides to which it gave over 6 eV, HSE06 was 2 eV narrower than the measured gap on average."}}, "run_times": {"this_property": ["HSE06 single point with band energies (15 atoms, 45 k-points, bands at 7 k-points): 12 s on 16 vCPUs (Intel Xeon 6975P-C).", "r²SCAN single point, 2 runs (15 atoms): 3 s (75 k-points) and 7 s (288 k-points) on 4 vCPUs.", "r²SCAN single point with band energies, 2 runs (15 atoms, 75 k-points): 4 s (bands at 37 k-points) and 6 s (bands at 116 k-points) on 4 vCPUs.", "r²SCAN+SOC single point with band energies (15 atoms, 75 k-points, with a search for the band edges over many further k-points): 11 s on 16 vCPUs (AMD EPYC).", "Together these used 7.5 vCPU-minutes.", "Of these, the runs added for a study of the band edges with spin–orbit coupling (methods run: r²SCAN, r²SCAN+SOC) used 4.3 vCPU-minutes.", "A calculation may also rest on runs that weren't added for it."]}}